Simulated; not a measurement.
{"formula": "Sc3HfTi2N6", "space_group": "C2/m", "property": "plasma frequency and Fermi velocity", "method": {"name": "r²SCAN", "program": "The DFT code and BoltzTraP2 26.3.1", "known_error": "In our tests on 28 metals, its plasma frequencies missed the measured ones by 13% in the median and were mostly too high, most of all in the magnets Fe and FeSn, at 1.7 and 2.6 times the measured."}, "notes": ["BoltzTraP2 interpolated the bands from 4069 irreducible k-points. The sums over the Fermi surface are at 300 K, without spin–orbit coupling. The plasma frequency is Drude's, unscreened. All electrons are taken to have one mean free path λ, which isn't calculated. Correlations that make electrons heavier are left out."], "structure": {"cell": {"a": 5.391, "b": 9.332, "c": 5.421, "beta": 109.35}, "sites": [["Sc", "2a", 0, 0, 0], ["Sc", "4g", 0, 0.3321, 0], ["Hf", "2d", 0, 0.5, 0.5], ["Ti", "4h", 0, 0.1659, 0.5], ["N", "4i", 0.2421, 0, 0.7396], ["N", "8j", 0.249, 0.3313, 0.7405]], "relaxed_in": "r²SCAN", "starting_structure": "a calculated one from the Alexandria database"}, "values": {"plasma_frequency_eV": 5.49, "rms_fermi_velocity_1e5_m_per_s": 6.39, "resistivity_times_mean_free_path_1e-16_ohm_m2": 10.8, "lowest_plasma_frequency_eV": 5.43, "highest_plasma_frequency_eV": 5.56, "resistivity_times_mean_free_path_along_best_axis_1e-16_ohm_m2": 10.7, "resistivity_times_mean_free_path_along_worst_axis_1e-16_ohm_m2": 10.9}, "ground_state": {"method": "r²SCAN", "program": "dft", "energy_above_hull_meV_per_atom": 28, "magnetic_order": "none"}, "notes_on_the_results": {"notes": ["The plasma frequency is 5.56 eV at 4° from a, 5.50 along b and 5.43 at 4° from the normal to the ab plane, with a root mean square of 5.49. On their own k-mesh, these sums have 0.30 states per eV and atom at the Fermi level.", "The resistivity times λ is 10.7 × 10⁻¹⁶ Ω m² at 18° from a and 10.9 across that direction, with a harmonic mean of 10.8."]}, "run_times": {"this_property": ["r²SCAN single point with band energies, 9 runs (12 atoms, 360 k-points): from 11 s (bands at 320 k-points) to 28 s (bands at 1,241 k-points) on 16 vCPUs (AMD EPYC), summing to 3.0 min.", "BoltzTraP2, band interpolation and Boltzmann transport, 3 runs (12 atoms, 5 bands): from 7 s (165 irreducible k-points) to 14 s (1,241 irreducible k-points) on 4 vCPUs (AMD EPYC), summing to 29 s.", "BoltzTraP2, band interpolation and Boltzmann transport (12 atoms, 5 bands, 4,069 irreducible k-points): 41 s on 32 vCPUs (AMD EPYC).", "Together these used 71 vCPU-minutes."]}}